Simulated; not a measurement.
{"material": "amorphous SiO₂/largely crystalline HfO₂ with an oxide layer of 50% In and 50% Li, at 3.6×10¹⁴ cations/cm²", "family": "thinner and thicker dipole layers between amorphous silica and largely crystalline hafnia", "design": {"dopant": "Li", "codopant": "In", "share": 50, "cations": 4}, "added_cations_1e14_per_cm2": {"In": 1.81, "Li": 1.81}, "method": "Learned potentials made this structure. NEP89 quenched the two films, and PET-MAD relaxed them, and then, with every mass set to 25 u, melted the middle of the stack at 5000 K, held it at 3200 K for 4.5 ps, cooled it to 1400 K in 9 ps and then to 100 K, and relaxed it. r²SCAN at 500 eV (PAW, Γ point, dipole correction) then relaxed it for up to 12 steps, towards 0.12 eV/Å. Atoms tagged 0 stayed where the potentials put them, and those tagged 2 moved as one body. The undoped stacks' and crystalline oxides' values were calculated beforehand in the DFT code, with the same PAW files. A threshold shift is the vacuum step of a blank, which is the same stack with a layer of HfO₂, less this stack's. The blank's layer has as many cations as this one. What HSE06 adds to the blank is taken from a blank with eight. No cell was tested for whether bonds still join the silica to the hafnia.", "check_against_measurements": "At this dose the method failed its check. With La, Al and Y, mean shifts from the blank were 0.165 V off, where predicting no shift gives 0.166, though the three came out in the measured order. From the stack with no layer, which wasn't the check's zero, they were 0.05 V off. The measured values were interpolated or scaled from other doses, and the other elements and quantities are unchecked at this one. No measured shift was compared for In. No measured shift was compared for Li.", "limits": "There is no silicon channel, gate metal or fixed charge, and the layer was put at the interface by hand. The potentials have no explicit long-range electrostatics. PET-MAD's energies favour large dipoles more than r²SCAN's do, so it probably exaggerates differences between layers. The slab's free faces can set its gap. The melt's height is fixed by an assumed volume for each oxide, which the added thickness mostly repeats.", "note": "This is one small glass. Its step scatters from glass to glass by 0.6 to 1.2 V, depending on the layer, so only the mean of many is a prediction. A state's shares are as the DFT code divides it among the atoms, and another division would give other shares.", "zero_of_the_shifts": "The blank only adds HfO₂ to HfO₂, which should shift nothing, yet its vacuum step lies 0.21 ± 0.05 V from that of the stack with no layer, for an unknown cause. So the zero of these shifts is unsure by about that much, and those from the blank were mostly more negative than the measured ones.", "threshold_shift_of_all_cells_V": {"mean": -0.477, "standard_error": 0.083, "cells": 128, "mean_from_the_stack_with_no_layer": -0.264}, "r2SCAN": {"vacuum_step_hafnia_less_silica_eV": -1.467, "slab_gap_eV": 3.256, "highest_filled_state_shares": {"O": 0.93, "Si": 0.05, "Hf": 0.0, "In": 0.0, "Li": 0.02}, "lowest_empty_state_shares": {"O": 0.53, "Si": 0.04, "Hf": 0.14, "In": 0.28, "Li": 0.01}, "threshold_shift_V": 0.112, "largest_force_left_eV_per_angstrom": 0.104, "dopants": {"In": {"effective_coordination_number": 4.53, "oxygen_bond_angstrom": 2.116, "share_of_its_oxygens_on_Si": 0.5, "share_of_its_oxygens_on_Hf": 0.6}, "Li": {"effective_coordination_number": 3.43, "oxygen_bond_angstrom": 1.918, "share_of_its_oxygens_on_Si": 0.86, "share_of_its_oxygens_on_Hf": 0.43}}, "Si_O_Si_bridges": 42, "oxygens_on_one_Si": 12, "O_O_bonds": 0}, "structure_from_the_learned_potentials": {"cell_angstrom": [10.5, 10.5, 28.0], "elements": "O O O O O O Si Si O Si Si O Si Si O O O Si O O O O O Si O Si O O O O O O Si O O Si Si Si O Si O O O O Si O O O Si O O Si Si Si O Si O O O Si O Si O O O Si O O O Si O O O Hf O Hf O O Hf O O O O O Hf Hf O O O O O O Hf O Hf O O O O Hf O O O O O O Hf Hf Hf Hf O O Hf O O O Hf Hf O O O Hf O O O Hf Hf Hf O Hf O O O Hf Hf O O Hf O O O O O Hf In Li O In O O Li O", "tags": "01001011010111000000111110000110010111011001010100001110001000111111111121122112221212221211211211112221111212112222212221212222212112111211211111111111", "positions_angstrom": [[6.141, 8.973, 7.643], [1.961, 4.652, 10.381], [9.391, 1.949, 9.403], [10.166, 5.298, 6.597], [0.805, 7.683, 10.198], [6.963, 2.756, 8.756], [8.345, 3.2, 9.502], [0.642, 7.704, 14.326], [1.742, 6.793, 5.825], [4.755, 8.728, 10.727], [8.683, 5.002, 7.203], [8.466, 0.466, 11.495], [7.972, 3.245, 14.344], [5.112, 4.606, 15.382], [5.403, 3.307, 6.798], [3.148, 7.397, 8.002], [1.824, 9.548, 8.326], [3.17, 6.574, 6.597], [3.683, 3.306, 8.776], [4.172, 9.455, 9.393], [4.37, 8.999, 14.607], [7.804, 1.903, 13.552], [8.841, 7.945, 11.199], [3.358, 3.781, 10.284], [6.37, 8.706, 10.973], [0.199, 6.823, 6.348], [8.494, 9.266, 6.919], [4.538, 7.1, 5.869], [6.724, 8.22, 5.348], [2.823, 2.79, 11.524], [1.98, 4.92, 13.04], [7.877, 6.436, 6.982], [0.592, 8.653, 8.913], [0.144, 3.314, 12.033], [10.077, 9.801, 9.397], [8.982, 0.408, 9.935], [10.325, 7.321, 11.425], [4.718, 10.084, 13.439], [7.638, 0.006, 9.158], [7.317, 7.504, 11.541], [1.379, 8.21, 17.552], [3.407, 5.007, 6.849], [8.854, 4.558, 8.777], [9.995, 5.733, 11.586], [5.357, 8.448, 6.286], [6.345, 10.284, 13.297], [4.016, 9.436, 6.628], [3.936, 0.966, 13.816], [8.147, 7.855, 6.137], [7.968, 3.675, 6.518], [6.979, 1.038, 6.81], [7.304, 10.127, 7.631], [1.614, 3.943, 11.831], [5.325, 5.839, 10.231], [1.405, 3.215, 15.25], [4.506, 4.257, 7.765], [0.11, 7.644, 7.75], [5.345, 5.358, 8.678], [7.153, 7.124, 13.102], [3.329, 9.028, 8.077], [9.567, 7.525, 5.369], [6.842, 2.643, 7.146], [8.766, 3.129, 15.737], [5.982, 1.719, 11.584], [4.399, 7.132, 10.578], [7.105, 0.956, 12.357], [4.624, 4.556, 10.955], [10.46, 8.984, 15.034], [6.835, 6.171, 10.695], [9.356, 4.316, 11.992], [0.584, 7.913, 12.721], [4.132, 9.442, 12.039], [10.385, 3.57, 22.65], [3.264, 8.734, 16.273], [9.092, 8.236, 17.651], [10.383, 10.261, 21.125], [5.134, 9.142, 20.837], [6.571, 3.969, 14.951], [5.141, 6.169, 18.516], [5.133, 6.42, 20.638], [5.134, 3.891, 20.828], [6.881, 3.571, 22.648], [3.615, 1.86, 17.437], [8.633, 9.146, 20.832], [5.048, 0.837, 18.405], [6.883, 5.009, 21.118], [10.386, 6.377, 22.59], [10.381, 1.127, 22.602], [6.963, 10.394, 18.996], [1.632, 9.141, 20.833], [10.393, 5.663, 18.906], [3.375, 5.301, 19.051], [1.632, 7.668, 22.222], [3.33, 10.444, 19.089], [2.392, 5.162, 14.918], [8.634, 3.896, 20.836], [8.477, 10.496, 16.818], [2.151, 7.397, 14.923], [8.387, 5.601, 16.732], [7.053, 9.052, 17.168], [5.141, 1.17, 20.641], [8.633, 6.423, 20.635], [3.38, 8.817, 22.652], [6.664, 7.557, 18.493], [3.806, 7.272, 17.518], [0.16, 1.352, 16.992], [7.387, 3.859, 17.246], [1.633, 2.422, 22.226], [8.581, 6.551, 18.509], [5.133, 7.67, 22.225], [3.892, 3.617, 15.066], [6.626, 2.101, 17.811], [10.386, 5.007, 21.119], [3.384, 6.374, 22.594], [1.638, 6.418, 20.636], [10.382, 8.818, 22.649], [3.383, 10.255, 21.124], [10.464, 9.657, 16.888], [6.883, 6.377, 22.593], [6.884, 8.819, 22.65], [8.634, 1.175, 20.641], [1.769, 1.186, 18.442], [1.635, 3.889, 20.832], [5.446, 4.797, 16.973], [3.385, 3.568, 22.649], [3.384, 5.007, 21.119], [8.632, 7.673, 22.22], [5.135, 2.423, 22.223], [3.386, 1.126, 22.593], [8.615, 1.177, 18.458], [1.629, 1.168, 20.644], [6.983, 5.049, 18.969], [6.931, 7.857, 15.653], [6.884, 10.261, 21.126], [0.21, 3.453, 16.889], [10.4, 0.024, 18.983], [8.62, 4.457, 13.458], [8.634, 2.423, 22.227], [1.463, 5.273, 16.749], [9.018, 3.142, 18.236], [6.888, 1.128, 22.601], [2.116, 10.401, 16.445], [5.107, 9.809, 17.075], [1.741, 6.404, 18.384], [2.919, 1.739, 15.433], [5.585, 7.511, 14.31], [10.318, 6.352, 14.662], [8.317, 6.638, 14.786], [8.237, 3.66, 11.05], [4.45, 5.942, 14.799], [4.43, 2.161, 12.365], [1.376, 3.075, 18.403]]}, "structure_after_r2SCAN": {"cell_angstrom": [10.5, 10.5, 28.0], "elements": "O O O O O O Si Si O Si Si O Si Si O O O Si O O O O O Si O Si O O O O O O Si O O Si Si Si O Si O O O O Si O O O Si O O Si Si Si O Si O O O Si O Si O O O Si O O O Si O O O Hf O Hf O O Hf O O O O O Hf Hf O O O O O O Hf O Hf O O O O Hf O O O O O O Hf Hf Hf Hf O O Hf O O O Hf Hf O O O Hf O O O Hf Hf Hf O Hf O O O Hf Hf O O Hf O O O O O Hf In Li O In O O Li O", "tags": "01001011010111000000111110000110010111011001010100001110001000111111111121122112221212221211211211112221111212112222212221212222212112111211211111111111", "positions_angstrom": [[6.141, 8.973, 7.643], [2.023, 4.634, 10.441], [9.391, 1.949, 9.403], [10.166, 5.298, 6.597], [0.851, 7.681, 10.186], [6.963, 2.756, 8.756], [8.347, 3.198, 9.502], [0.847, 7.519, 14.324], [1.742, 6.793, 5.825], [4.823, 8.695, 10.698], [8.683, 5.002, 7.203], [8.554, 0.394, 11.489], [8.18, 3.096, 14.363], [5.329, 4.432, 15.418], [5.403, 3.307, 6.798], [3.148, 7.397, 8.002], [1.824, 9.548, 8.326], [3.17, 6.574, 6.597], [3.683, 3.306, 8.776], [4.172, 9.455, 9.393], [4.566, 8.836, 14.595], [7.961, 1.774, 13.558], [8.929, 7.877, 11.212], [3.409, 3.761, 10.293], [6.444, 8.639, 10.951], [0.199, 6.823, 6.348], [8.494, 9.266, 6.919], [4.538, 7.1, 5.869], [6.724, 8.22, 5.348], [2.887, 2.695, 11.471], [2.101, 4.732, 13.096], [7.877, 6.436, 6.982], [0.592, 8.653, 8.913], [0.205, 3.22, 11.998], [10.077, 9.801, 9.397], [8.996, 0.402, 9.922], [10.413, 7.255, 11.425], [4.868, 9.95, 13.445], [7.638, 0.006, 9.158], [7.399, 7.44, 11.54], [1.66, 7.995, 17.561], [3.407, 5.007, 6.849], [8.854, 4.558, 8.777], [10.085, 5.662, 11.581], [5.357, 8.448, 6.286], [6.488, 10.167, 13.295], [4.016, 9.436, 6.628], [4.087, 0.823, 13.832], [8.147, 7.855, 6.137], [7.968, 3.675, 6.518], [6.979, 1.038, 6.81], [7.304, 10.127, 7.631], [1.686, 3.835, 11.845], [5.368, 5.81, 10.236], [1.624, 3.031, 15.284], [4.506, 4.257, 7.765], [0.11, 7.644, 7.75], [5.345, 5.358, 8.678], [7.296, 7.031, 13.101], [3.329, 9.028, 8.077], [9.567, 7.525, 5.369], [6.842, 2.643, 7.146], [9.013, 2.954, 15.728], [6.092, 1.628, 11.606], [4.445, 7.107, 10.558], [7.216, 0.862, 12.373], [4.682, 4.521, 10.963], [10.702, 8.801, 15.063], [6.882, 6.124, 10.689], [9.437, 4.249, 11.978], [0.727, 7.769, 12.724], [4.236, 9.396, 12.033], [10.681, 3.364, 22.671], [3.508, 8.525, 16.291], [9.368, 8.022, 17.666], [10.679, 10.055, 21.145], [5.43, 8.936, 20.858], [6.786, 3.785, 15.002], [5.425, 5.983, 18.537], [5.429, 6.214, 20.659], [5.43, 3.685, 20.849], [7.178, 3.365, 22.668], [3.885, 1.658, 17.465], [8.929, 8.94, 20.853], [5.323, 0.626, 18.412], [7.179, 4.803, 21.139], [10.682, 6.171, 22.611], [10.677, 0.921, 22.622], [7.242, 10.19, 19.014], [1.929, 8.935, 20.854], [10.681, 5.443, 18.928], [3.668, 5.102, 19.074], [1.929, 7.462, 22.242], [3.616, 10.24, 19.112], [2.612, 4.977, 14.944], [8.93, 3.69, 20.856], [8.756, 10.29, 16.854], [2.36, 7.204, 14.909], [8.648, 5.402, 16.744], [7.328, 8.845, 17.198], [5.437, 0.964, 20.661], [8.93, 6.217, 20.656], [3.676, 8.611, 22.673], [6.959, 7.358, 18.531], [4.086, 7.08, 17.541], [0.422, 1.172, 17.034], [7.621, 3.66, 17.252], [1.93, 2.216, 22.247], [8.868, 6.337, 18.521], [5.429, 7.464, 22.245], [4.106, 3.443, 15.121], [6.897, 1.892, 17.821], [10.682, 4.801, 21.139], [3.68, 6.168, 22.614], [1.934, 6.212, 20.656], [10.678, 8.612, 22.67], [3.679, 10.049, 21.144], [10.735, 9.447, 16.92], [7.179, 6.171, 22.614], [7.18, 8.613, 22.671], [8.931, 0.969, 20.662], [2.044, 0.997, 18.479], [1.931, 3.683, 20.852], [5.688, 4.614, 17.001], [3.681, 3.362, 22.67], [3.68, 4.801, 21.14], [8.929, 7.467, 22.241], [5.431, 2.217, 22.244], [3.682, 0.92, 22.614], [8.888, 0.979, 18.481], [1.926, 0.962, 20.664], [7.263, 4.842, 18.982], [7.153, 7.633, 15.694], [7.18, 10.055, 21.146], [0.46, 3.27, 16.939], [10.688, -0.185, 19.005], [8.762, 4.349, 13.479], [8.93, 2.217, 22.248], [1.718, 5.092, 16.775], [9.262, 2.943, 18.235], [7.184, 0.922, 22.622], [2.379, 10.198, 16.486], [5.383, 9.602, 17.086], [2.033, 6.195, 18.411], [3.121, 1.556, 15.481], [5.795, 7.357, 14.324], [10.513, 6.177, 14.665], [8.512, 6.44, 14.762], [8.274, 3.642, 11.058], [4.676, 5.771, 14.832], [4.458, 1.933, 12.284], [1.655, 2.885, 18.427]]}, "run_times": ["melt and quench of 2 cells with the learned potential PET-MAD, 64 runs (152 atoms): 3,425 to 6,943 s each on 4 vCPUs (AMD EPYC, Intel Xeon).", "r²SCAN relaxation, 128 runs (152 atoms): 103 to 882 s each on 16 vCPUs (AMD EPYC, Intel Xeon).", "HSE06 single point, 4 runs (152 atoms): 341 to 690 s each on 16 vCPUs (AMD EPYC, Intel Xeon)."]}